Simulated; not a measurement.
{"formula": "LaAuZn2Ga", "space_group": "Imm2", "property": "Bader charges", "method": {"name": "r²SCAN, with Bader's analysis of the density", "program": "our DFT code", "known_error": "In our tests on over 100 crystals, our DFT code's and VASP's mean charges of an element differed by 0.01 e in the median, and by about 0.3 e at most, in perchlorates, where our DFT code's match a calculation with all the electrons."}, "notes": ["A Bader charge is not an oxidation state: in a salt it's usually smaller, and in an alloy it also counts how the atoms share the space.", "Our own script averages the atoms' charges, and gives any maximum of the density on a bond between two like atoms of a non-metal or metalloid to those atoms.", "Electrons between the atoms, as in an electride, count as an atom's unless the density has a maximum there.", "The values leave out spin–orbit coupling."], "structure": {"cell": {"a": 4.424, "b": 4.405, "c": 10.317}, "sites": [["La", "2a", 0, 0, 0], ["Au", "2b", 0, 0.5, 0.2475], ["Zn", "2a", 0, 0, 0.3794], ["Zn", "2b", 0, 0.5, 0.7501], ["Ga", "2a", 0, 0, 0.6173]], "relaxed_in": "r²SCAN", "starting_structure": "a calculated one from the Alexandria database"}, "values": {"mean_charges_e": {"La": 1.57, "Au": -1.09, "Zn": -0.13, "Ga": -0.23}, "mean_basin_volumes_Å3": {"La": 22.8, "Au": 25.0, "Zn": 17.0, "Ga": 18.7}}, "ground_state": {"method": "r²SCAN", "program": "our DFT code", "energy_above_hull_meV_per_atom": 38, "magnetic_order": "none"}, "run_times": {"this_property": ["Our DFT code, r²SCAN single point with Bader charges (5 atoms, 864 k-points): 33 s on 4 vCPUs (AMD EPYC)."]}}